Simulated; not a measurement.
{"formula": "In(SeO3)(OH)", "space_group": "P-1", "property": "point defect", "of": {"defect": "Zr on In's site", "site": ["In", "2i", 0.308, 0.6853, 0.4862]}, "method": {"name": "r²SCAN supercell at one k-point, searched from several starting structures in PBEsol, relaxed in VASP, given its energies by single points in our DFT code, corrected for its size, and set against HSE06's band edges", "program": "VASP 6.6.1 for the supercells' structures, with our DFT code for their energies, our DFT code for the band edges and the permittivity, and pydefect 0.10.1 for the correction", "known_error": "Twenty donors' levels were 0.15 eV from measured ones on average, but the seven deeper than 0.1 eV were 0.4 off and the worst 1.4; formation energies were 0.5 eV off for Schottky and Frenkel pairs, nearly all in halides, and a like calculation of neutral oxygen vacancies was 0.8 eV off. All those tests but the oxygen vacancies' had VASP's energies for the supercells, and not our DFT code's. The cells weren't relaxed again in our DFT code, which would usually change the energies only slightly. A capture's relaxation and emission peak are more sensitive to that."}, "notes": ["Each charge's spin was chosen at a k-point that splits degenerate levels, and in PBEsol unless another came close there, so a higher one may be the true one. Only the nearest neighbours are listed, so longer bonds may be left out. HSE06 often makes so wide a gap too narrow, by a few tenths of an eV or, in the widest, by over 2 eV, so levels may lie further from one edge or both than is given, and one just inside the true gap may be missed. The edges' error also passes into the formation energies of charged states, and of those with a shallow or localised carrier.", "The remaining notes are on the crystal's structure and ground state.", "The gap in r²SCAN is typically 20 to 30% too narrow, by our tests."], "caution": "Some of these results are doubtful; see the notes after them.", "values": {"host_band_gap_eV": 5.17, "stable_charges": [1, -1], "transition_levels": [{"charges": "+1/-1", "above_valence_band_eV": 4.04, "below_conduction_band_eV": 1.13}], "formation_energy_with_fermi_level_at_valence_band_top_eV": {"+1": -1.78, "0": 2.4, "-1": 6.3}, "formation_energy_with_fermi_level_in_mid_gap_eV": 0.8, "growth_for_these_energies": {"favours_the_defect": "most", "chemical_potentials_from_elements_at_0_K_eV": {"Zr": -8.8, "In": -3.0}, "in_equilibrium_with": ["elemental Se", "solid In(OH)₃ from the Materials Project", "solid ZrO₂ from the Materials Project", "solid Zr(SeO₃)₂ (structure by analogy)"]}, "capture_of_a_carrier": {"charge_before": -1, "captures": "hole", "zero_phonon_line_eV": 3.9, "relaxation_energy_eV": 2.03, "mean_phonon_energy_meV": 31, "huang_rhys_factor": 66.6, "classical_barrier_to_nonradiative_capture_eV": 0.43, "emission_peak_if_radiative_eV": 1.87, "emission_width_at_300_K_eV": 0.81}}, "structure": {"cell": {"a": 5.686, "b": 8.051, "c": 8.171, "alpha": 87.96, "beta": 79.69, "gamma": 83.1}, "sites": [["In", "2i", 0.1075, 0.0211, 0.1857], ["In", "2i", 0.308, 0.6853, 0.4862], ["H", "2i", 0.1564, 0.2393, 0.3918], ["H", "2i", 0.4873, 0.0792, 0.6972], ["Se", "2i", 0.102, 0.3596, 0.765], ["Se", "2i", 0.4285, 0.7297, 0.8817], ["O", "2i", 0.0082, 0.2146, 0.3598], ["O", "2i", 0.1432, 0.1565, 0.7074], ["O", "2i", 0.151, 0.5647, 0.3056], ["O", "2i", 0.1677, 0.8656, 0.959], ["O", "2i", 0.3269, 0.4367, 0.615], ["O", "2i", 0.3549, 0.8826, 0.3148], ["O", "2i", 0.36, 0.1806, 0.0469], ["O", "2i", 0.4737, 0.7852, 0.678]], "relaxed_in": "r²SCAN", "starting_structure": "a calculated one from the Materials Project"}, "ground_state": {"method": "r²SCAN", "program": "our DFT code", "energy_above_hull_meV_per_atom": 0, "magnetic_order": "none"}, "notes_on_the_results": {"notes": ["Charges from +1 to −1 were calculated, in a supercell of 84 atoms whose images lie 10.4 Å apart. There, at one mean-value k-point, away from Γ, VASP relaxed 13 defect structures with PBEsol, and then, with r²SCAN, the best at each charge that the defect held. A relaxation stops, often at its first step in the second functional, once it is predicted to gain under 4 meV more in the first or 8 meV in the second, and that gain is counted. One that runs out of steps may have up to 50 meV left. The size correction (after Kumagai and Oba) uses a static permittivity of 6.8 to 9.3 by axis. Of two sites it is on the one that is lowest at a charge of +1, by 0.12 eV in PBEsol. Its other charges were started only there, and on another site its levels may differ.", "Aligned by the mean electrostatic potential, HSE06's valence-band top lies 0.61 eV below r²SCAN's, and its conduction-band bottom 0.30 eV above r²SCAN's, whose gap is 4.26 eV with the supercell's settings. Unless it is said below, a deep level stays put while those edges move, so its depth changes by that edge's shift.", "The formation energies and levels are from single points in our DFT code with r²SCAN, at the same k-point, on the structures that VASP relaxed: the perfect cell's and the defect's at charges of +1, 0 and −1. The elements' energies are our DFT code's too, as the chemical potentials are. The structures, the spins, the orbitals that decide which states count and the relaxation that follows a capture are VASP's. So are r²SCAN's own gap and band edges above, and the energy by which the perfect crystal traps a carrier, which therefore compares only roughly with the energies here.", "The level (+1/−1) takes more than one electron at once (negative U), and there the charge 0 lies 0.14 eV higher.", "At a charge of +1, it has 6 O at 2.06 to 2.19 Å, where In had 6 O at 2.09 to 2.23 Å. At a charge of −1, it has 6 O at 2.02 to 2.23 Å, where In had 6 O at 2.09 to 2.23 Å, and lies 0.3 Å off the site, and one O atom has moved 1.6 Å towards the defect's site.", "At a charge of −1 the defect can capture a hole from the valence-band top, which frees 3.90 eV. The atoms then move, by 12.6 amu^½ Å in mass-weighted distance, and give 2.03 eV to phonons, so the emission peaks at 1.87 eV. Of that relaxation, 0.21 eV is the correction for the cell's size, mostly for the ions' polarisation beyond it. The motion and its forces are only those within the cell. By the forces that set off that motion, the phonons' mean energy is 31 meV, and so the Huang–Rhys factor is 67. That makes the band 0.59 eV wide at half its height in the cold, and 0.81 eV at 300 K. The two states' parabolas cross 0.43 eV up, which is the classical barrier to capture without light. Any error in HSE06's gap passes into these energies. This capture is at the level (0/−1), 3.90 eV above the valence-band top and 1.26 eV below the conduction-band bottom. That isn't among the levels above, since the state at a charge of 0 misses being stable by 0.14 eV where it comes nearest. In that state, with one unpaired electron and 52% of the atoms' spin on one Se, it has 6 O at 2.02 to 2.19 Å, where In had 6 O at 2.09 to 2.23 Å. Stiff modes rule the phonons' mean energy, so the Huang–Rhys factor is a lower bound. This isn't the light of a transition within Zr's own d or f shells, which wasn't calculated. The hole is taken from its band's edge, though by this method it first traps itself in this crystal, by 0.75 eV, which would lower the zero-phonon line by as much. In our tests in GaN, this method's emission peaks were 0.15 to 0.9 eV too low.", "At a charge of −1 at least one starting structure didn't settle, or rearranged the whole cell, and is left out. Where Zr has a partly filled d or f shell, its levels are less sure, since r²SCAN misplaces such a shell.", "H₂ and O₂ are taken as no richer than at 1000 K and 1 bar, and all else is at 0 K. With the Fermi level less than 1.78 eV above the valence-band top its energy is below zero, so it would form until it had pushed the Fermi level back.", "The remaining notes are on the crystal's structure and ground state.", "Learned potentials relaxed some other structures of this formula and put them higher, and DFT didn't calculate them, so one may still be lower."]}, "run_times": {"this_property": ["Our DFT code, r²SCAN single point (28 atoms, 32 k-points): 9 s on 16 vCPUs (AMD EPYC).", "Our DFT code, HSE06 single point (28 atoms, 18 k-points): 1.7 min on 16 vCPUs (AMD EPYC).", "Our DFT code, r²SCAN single point with band energies (28 atoms, 60 k-points, bands at 4 k-points): 10 s on 16 vCPUs (AMD EPYC).", "Our DFT code, r²SCAN DFPT Γ-point phonons, permittivity and Born charges with their ground state (28 atoms, 32 k-points, further k-points of its own for the field's response): 90 s on 16 vCPUs (AMD EPYC).", "pydefect, finite-size charge corrections, 13 runs: 2 to 3 s each on 4 vCPUs (AMD EPYC), summing to 32 s.", "Our DFT code, r²SCAN single point, 4 runs (84 atoms, 1 k-point): from 23 s to 54 s (spin-polarised) on 4 vCPUs (Intel Xeon), summing to 2.1 min.", "Its runs, timed or not, include those on the perfect crystal, and any on an element, but not those behind its hull of competing phases."]}}